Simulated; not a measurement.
{"formula": "CaAlSiN3", "space_group": "Cc", "property": "relaxed structure and ground state", "method": {"name": "r²SCAN", "program": "VASP 6.6.1", "in_general": "The crystal is relaxed with density functional theory in VASP, a plane-wave PAW code, using r²SCAN, a meta-GGA functional, with spin. DFT starts from a learned potential's guess (PET-MAD or PET-OMat) where that lies near the starting structure, and from the starting structure too where the guess goes far. A few collinear magnetic orders are tried wherever a moment survives, and the relaxation keeps the starting symmetry unless such an order lowers it. All this is at 0 K, for perfectly ordered crystals, without zero-point energy, spin–orbit coupling, a Hubbard U or long-range dispersion forces. VASP gives the energies, forces and stresses, and our own optimiser moves the atoms and the cell, with the stress corrected for the finite cutoff.", "caveats": ["Al and Si are usually mixed on one site. Here they are ordered, in Cc."]}, "structure": {"cell": {"a": 9.845, "b": 5.646, "c": 5.037, "beta": 90.13}, "sites": [["Ca", "4a", 0, 0.1873, 0], ["Al", "4a", 0.1765, 0.3409, 0.4674], ["Si", "4a", 0.3278, 0.1568, 0.9723], ["N", "4a", -0.0051, 0.2537, 0.5071], ["N", "4a", 0.2164, 0.3602, 0.1043], ["N", "4a", 0.2922, 0.116, 0.6302]], "relaxed_in": "r²SCAN", "starting_structure": "a guess, made by putting its elements into the structure of NaSi2N3 from the Materials Project", "before_relaxation": {"space_group": "Cc", "cell": {"a": 9.791, "b": 5.683, "c": 5.047, "beta": 90}, "sites": [["Ca", "4a", 0, 0.1641, 0], ["Al", "4a", 0.1707, 0.3461, 0.4715], ["Si", "4a", 0.3293, 0.1539, 0.9715], ["N", "4a", 0, 0.2733, 0.5141], ["N", "4a", 0.2191, 0.3747, 0.124], ["N", "4a", 0.2809, 0.1253, 0.624]]}}, "values": {"volume_Å3_per_atom": 11.67, "density_g_per_cm3": 3.25, "formation_energy_eV_per_atom": -1.53, "cohesive_energy_eV_per_atom": 5.65, "band_gap_eV": 3.82, "least_direct_gap_eV": 3.84, "magnetic_order": "none"}, "notes_on_the_results": {"notes": ["Relaxed CaAlSiN₃: space group Cc, 12 atoms in the primitive cell, 11.67 Å³ per atom, 3.25 g/cm³", "Neighbours: Ca has 6 N (5 at 2.40 to 2.58 and 1 at 3.16 Å), 1 Al at 3.05 Å and 4 Si at 3.05 to 3.27 Å [4 more N at 3.39 to 3.45 Å]. Al has 4 N (1 at 1.86, 2 at 1.87 and 1 at 1.89 Å) [AlN₄ tetrahedron, angles 105 to 114°]. Si has 4 N (1 at 1.72, 1 at 1.73 and 2 at 1.77 Å) [SiN₄ tetrahedron, angles 106 to 113°]. N1 has 1 Si at 1.73 Å, 1 Al at 1.87 Å (Si–N–Al 145°) and 4 Ca (3 at 2.49 to 2.58 and 1 at 3.16 Å). N2 has 1 Si at 1.72 Å, 2 Al at 1.86 and 1.87 Å and 1 Ca at 2.40 Å. N3 has 2 Si at 1.77 Å, 1 Al at 1.89 Å and 1 Ca at 2.42 Å. The shortest Si–Si distance is 3.08 Å, Al–Si 3.09 Å, Al–Al 3.09 Å and Ca–Ca 3.29 Å.", "Formation energy: −1.530 eV per atom, from fcc Ca (space group Fm-3m), fcc Al (space group Fm-3m), Si (space group Fd-3m) and N₂ molecules.", "Magnetism: no moments survive from a start with parallel spins.", "Band gap (r²SCAN): 3.82 eV, indirect, from a point near k = (0, 0, 0.17) to Γ. At their nearest, the two edges' k-points lie 0.21 Å⁻¹ apart. The least direct gap is 3.84 eV, at Γ. Here k is in the reciprocal axes of the conventional cell."]}, "run_times": {"this_calculation": ["The learned potential PET-MAD, first guess at the structure, which DFT may not use (12 atoms): 11 s on 4 vCPUs (AMD EPYC).", "VASP, r²SCAN single point, 2 runs (12 atoms): 1.7 min (36 k-points, spin-polarised, light settings) and 3.1 min (144 k-points) on 4 vCPUs (AMD EPYC).", "The learned potential PET-OMat, finite-difference Hessian to precondition DFT's relaxation (12 atoms): 15 s on 4 vCPUs (AMD EPYC).", "VASP, r²SCAN relaxation (12 atoms, 36 k-points, 2 steps): 2.6 min on 4 vCPUs (AMD EPYC).", "VASP, r²SCAN single point with band energies (12 atoms, 72 k-points, bands at 136 k-points): 6.1 min on 4 vCPUs (AMD EPYC).", "Together these used 56 vCPU-minutes."]}}